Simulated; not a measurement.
{"formula": "Ge5Te4Se", "space_group": "I4/mmm", "property": "dielectric response", "method": {"name": "r²SCAN perturbation theory for the field, and r²SCAN+rVV10 finite displacements for the vibrations, at 0 K", "program": "dft", "known_error": "In our tests against measurements, in r²SCAN, electronic permittivities were typically 5% off (81 crystals)."}, "caution": "Some of these results are doubtful; see the notes after them.", "values": {"static_permittivity": null, "electronic_permittivity": null, "ionic_permittivity": null, "refractive_index": null, "principal_refractive_indices": null, "birefringence": null, "reflectance_below_the_gap": null, "electronic_polarisability_Å3_per_formula_unit": null, "static_permittivity_tensor": null, "electronic_permittivity_tensor": null, "born_charges_e": null, "infrared_active_frequencies_cm-1": null, "permittivity_that_each_adds": null, "other_optical_frequencies_cm-1": null, "highest_polar_longitudinal_frequency_cm-1": null}, "structure": {"cell": {"a": 4.158, "c": 29.33}, "sites": [["Ge", "2a", 0, 0, 0], ["Ge", "4e", 0, 0, 0.2013], ["Ge", "4e", 0, 0, 0.4046], ["Te", "4e", 0, 0, 0.0994], ["Te", "4e", 0, 0, 0.3012], ["Se", "2b", 0, 0, 0.5]], "relaxed_in": "r²SCAN+rVV10", "starting_structure": "a calculated one from the Materials Project"}, "ground_state": {"method": "r²SCAN+rVV10", "program": "dft", "energy_above_hull_meV_per_atom": 70, "magnetic_order": "none"}, "notes_on_the_results": {"notes": ["The numbers that follow are only as calculated, and are too unsure to count as results. In r²SCAN+rVV10 the gap is only 0.08 eV, under our limit of 0.1 eV, below which the response to a field may not be converged.", "Electronic permittivity ε∞, with the ions held: 103.07 in the plane of a and b and 91.41 along c, with a mean of 99.18. Well below the gap and above the vibrations, the mean gives a refractive index of 9.959, and the birefringence is 0.591, with the lower index for a field along c. The least direct gap is only 0.09 eV in r²SCAN, whose gaps are usually too narrow, so the electronic permittivity and the figures that follow from it may be too large. In our tests r²SCAN's ε∞ was 7% above measurement in GaAs, but 29% in Cu₂O, whose band edge has d states.", "Born charges in e, as means over directions: Ge1 +8.59 (principal values +7.35, +7.35 and +11.06), Ge2 +10.54, Ge3 +10.44, Te1 −10.39, Te2 −10.39, Se −8.97 (principal values −10.86, −8.03 and −8.03).", "The static permittivity is too unsure to count as a result. A vibration at Γ is imaginary, at 119i cm⁻¹, so in r²SCAN+rVV10 the crystal would distort, unless zero-point motion or heat holds it. The ions' response holds only at a minimum. Moving the atoms along the vibration at 119i cm⁻¹ would lower the space group to Imm2 or Fmm2, or further, depending on how its components are combined. From the electrons and the real vibrations alone, the static permittivity would be 103 in the plane of a and b and 107 along c, with a mean of 104.", "Optical vibrations at Γ, without the longitudinal shift, run from 119i to 160 cm⁻¹, and number 27. Other imaginary ones lie at 104i, 85i and 31i cm⁻¹, among others. The lowest optical vibration's kinetic energy is 60% Ge, 28% Se and 12% Te, and the highest one's 68% Ge, 17% Se and 15% Te. With the field that a long polar wave brings, the highest frequency in any direction is 163 cm⁻¹, and that vibration's kinetic energy is 66% Ge, 23% Se and 11% Te.", "By site, the lowest vibration's kinetic energy is 45% Ge1 and 28% Se.", "Spin–orbit coupling closes the gap in r²SCAN+rVV10, so these values, which leave it out, may be far off.", "The remaining notes are on the crystal's structure and ground state.", "In r²SCAN+rVV10, a gap as narrow as this crystal's is often half the real one, or less."]}, "run_times": {"this_property": ["r²SCAN+rVV10 finite-difference Γ-point phonons with their ground state (10 atoms, 243 k-points): 1.9 min on 16 vCPUs (AMD EPYC).", "r²SCAN DFPT permittivity and Born charges with their ground state (10 atoms, 243 k-points, 3,087-point k-mesh for the density and further k-points of its own for the field's response): 6.1 min on 16 vCPUs (AMD EPYC).", "Together these used 2.1 vCPU-hours."]}}